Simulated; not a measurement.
{"material": "amorphous La₂O₃", "defect": "Cu in place of La", "method": "These results are calculated by density functional theory, in the hybrid HSE06 unless a key names another functional. The film is modelled by 6 periodic cells, with no surface, which were chosen from 9 for a low energy and a wide gap. First the learned potential PET-MAD-S 1.6 quenched them from the melt at about 400 K/ps, with springs to keep hot anions from pairing. r²SCAN then aged each by keeping whichever of over 100 local disturbances lowered it, and r²SCAN+rVV10 relaxed it to zero stress. Plain r²SCAN then relaxed its atoms once more. Each site is a random La atom of a cell. The film only relaxes about the defect, and isn't melted or annealed with it, so an impurity that was there during growth may be bonded otherwise. Our plane-wave PAW DFT code relaxed each charge at fixed volume and spin, first in r²SCAN (500 eV) from distorted starts and from the neighbouring charges' structures, and then in HSE06 (450 eV) from the best of those, and at some sites also from the bond that two holes make in the cell with nothing added, at Γ. Spin–orbit coupling and zero-point motion are left out. Charged cells have Kumagai and Oba's correction, and vertical levels that of Gake et al., both in our own code, with the film's dielectric constants from perturbation theory in r²SCAN, at Γ in one to three of its cells. A carrier that is trapped away from the defect gets a point charge of its own, even in a neutral cell. Where such a neutral has one pair and no spin, the defect's point charge is shifted by the dipole of the ions' moves. With a distant carrier the correction is rough, and can be off by more than the error stated below.", "known_error": "In our tests, mostly on vacancies, H and main-group guests in oxides and nitrides, a site's thermodynamic level in HSE06 moved by 0.05 eV in VASP at the same structures (root mean square), by 0.2 in a cell four times as large, and by 0.2 with 60% more starts, which moved a mean of six sites by 0.1. Most hardly moved, and a few by 1 eV or more. Those starts moved HSE06's vertical levels by 0.4 eV, and formation energies in both HSE06 and r²SCAN by 0.2, apart from two sites in Si₃N₄. Where we compared them, HSE06's gaps of such cells lay from about 1.5 eV under measured ones (SiO₂ and AlN) to about 1 over (Nb₂O₅), so whether a level near an edge is in a real film's gap isn't settled.", "check_against_measurements": "In HSE06, eleven vertical levels in amorphous oxides were 0.9 eV from measured absorption, photoemission and detrapping energies (root mean square), which misses our bar of 0.6, though an absorption also has the attraction that these leave out. The error in a change was 1.2 eV, against 2.1 for predicting none. HSE06's thermodynamic levels in two silicate glasses failed against redox potentials in melts: under 80% of pairs were in order, and changes were worse than predicting none. A melt compensates each charge and these cells don't, and the errors follow the defect's charge, by about 1 eV for each unit.", "definitions": "A level is the Fermi level at which two relaxed charges are equal in energy, whatever barrier lies between them. A vertical level keeps the atoms of its first charge, and has no attraction between electron and hole. Each method's edges are its own highest filled and lowest empty levels of the same cell with nothing added. They can be tail states, and they and the film's own traps can lie on the miscoordinated atoms that a fast quench leaves. U is the level at which a charge gains an electron less that at which it loses one. It is given only at sites where every carrier is on or beside the defect, and the spin on the Cu changes in both steps with no bond between anions made or broken, so its mean needn't be the difference of the mean levels. A carrier counts as spread if under about half of it lies in a sphere of 15 atoms' volume. So small a cell can't hold a shallow, hydrogen-like state. A state with no unpaired electron is spin-restricted. Some vertical levels' final states were also tried with two unpaired electrons, of parallel or opposed spins, and the lowest that is on or beside the defect counts. Each method has its own state of each charge, which is the lowest that it found before any correction, except that one with a spread carrier has to be 0.7 eV lower to count, and one with a carrier trapped elsewhere 0.5 eV. Charges that weren't tried can be lower, as the film itself can trap further carriers. A bond is any contact within 0.45 Å of the covalent radii's sum that no third atom bridges at over 80°. But two cations, or two anions, that have two N or O neighbours in common count as bonded only if they share a filled orbital near the gap. Formation energies have the Fermi level at the method's own valence edge, and exchange atoms with fcc Cu and double hcp La. They leave out what the glass itself gained, where undoing the defect shows a gain. If the Cu held all the change, its formal valence would be the charge plus 3. An atom's spin or share is that in its Voronoi cell. Where a state lists contacts between the film's cations, two that have an N or O neighbour in common appear only if they share a filled orbital near the gap. A real bond can be missing from that list.", "charges_tried": ["+1", "0", "−1", "−2"], "site": "3 of 6", "place_angstrom": [1.81, 8.53, 3.94], "bonds_of_the_La_that_was_there_in_r2scan": "O at 2.31, O at 2.37, O at 2.38, O at 2.39, O at 2.57, O at 2.78 Å", "the_host_cells_atoms_by_number_of_bonds_in_r2scan": {"La": {"5": 4, "6": 26, "7": 11, "8": 1}, "O": {"3": 3, "4": 49, "5": 10, "6": 1}}, "structure_before_relaxing_made_from_the_r2scan_host": {"lattice_angstrom": [[12.016, 0.162, -0.108], [0.164, 12.496, -0.089], [-0.107, -0.09, 12.37]], "positions_angstrom": {"La1": [8.09, 1.04, 2.44], "La2": [10.42, 8.41, 5.29], "La3": [-0.1, 2.39, 2.33], "La4": [3.98, 11.62, 10.92], "La5": [6.99, 3.82, 8.95], "La6": [6.84, 1.63, 11.67], "La7": [10.46, 0.33, 5.22], "La8": [6.87, 6.96, 11.58], "La9": [8.24, 8.17, 2.29], "La10": [6.95, 2.65, 5.37], "La11": [9.88, 7.03, 9.17], "La12": [1.73, 8.96, 7.64], "La13": [0.61, 5.46, 6.5], "La14": [4.09, 5.59, 7.23], "La15": [5.44, 10.59, 2.0], "La16": [4.31, 4.54, 11.42], "La17": [10.5, 10.83, 1.85], "La18": [5.06, 8.24, 4.88], "La19": [2.74, 5.06, 3.24], "La20": [1.53, 2.1, 5.25], "La21": [10.28, 0.56, 11.14], "La22": [1.36, 2.12, 11.33], "La23": [0.82, 9.83, 11.17], "La24": [10.09, 4.97, 3.71], "La25": [10.39, 3.1, 8.25], "La26": [7.29, 0.26, 8.06], "La27": [10.23, 10.38, 8.37], "La28": [7.69, 10.49, 11.68], "La29": [0.91, -0.04, 8.38], "La30": [6.61, 9.13, 8.41], "La31": [4.17, 1.62, 1.96], "La32": [3.94, 2.12, 8.11], "La33": [3.46, 7.8, 0.71], "La34": [1.84, 11.6, 1.88], "La35": [6.62, 4.45, 1.97], "La36": [7.77, 6.21, 6.21], "La37": [7.89, 10.69, 4.97], "La38": [4.38, 11.75, 5.57], "La39": [9.56, 4.2, 12.11], "La40": [11.58, 7.22, 1.03], "La41": [1.01, 6.06, 10.17], "O42": [9.82, 9.05, 0.65], "O43": [1.26, 7.61, 11.94], "O44": [11.86, 8.51, 9.18], "O45": [8.92, 2.59, 10.29], "O46": [5.72, 7.41, 7.06], "O47": [6.34, 10.86, 6.94], "O48": [0.58, 9.56, 2.28], "O49": [10.22, 6.06, 5.81], "O50": [6.15, 2.35, 3.12], "O51": [3.91, 8.79, 2.81], "O52": [0.32, 0.38, 3.64], "O53": [2.62, 3.73, 6.58], "O54": [11.26, 2.4, 12.38], "O55": [11.62, 11.53, 9.78], "O56": [3.37, 6.47, 4.98], "O57": [8.02, 0.51, 4.67], "O58": [4.53, 4.22, 9.1], "O59": [2.13, 6.62, 8.14], "O60": [2.72, 0.95, 9.76], "O61": [5.93, 1.59, 9.54], "O62": [8.09, 8.43, 10.17], "O63": [5.25, 2.86, 0.33], "O64": [6.81, 4.64, 11.18], "O65": [5.87, 10.48, 10.16], "O66": [5.72, 10.38, 4.26], "O67": [11.59, 5.16, 8.44], "O68": [8.32, 2.35, 7.31], "O69": [7.88, 10.73, 2.4], "O70": [11.08, 4.86, 1.6], "O71": [0.34, 4.13, 4.52], "O72": [11.8, 1.82, 9.55], "O73": [8.12, 6.11, 1.14], "O74": [1.67, 6.81, 2.33], "O75": [3.26, 9.58, 5.79], "O76": [7.74, 4.77, 4.2], "O77": [6.17, 4.46, 6.73], "O78": [0.59, 7.74, 5.82], "O79": [8.89, 12.37, 12.69], "O80": [10.71, 6.13, 11.22], "O81": [5.46, 1.21, 6.56], "O82": [3.86, 12.18, 3.16], "O83": [8.54, 5.4, 8.36], "O84": [1.99, 4.29, 11.29], "O85": [2.57, 0.61, 6.73], "O86": [9.27, 11.73, 6.82], "O87": [14.35, 10.63, 9.37], "O88": [2.57, 0.74, 0.43], "O89": [5.75, -0.14, 0.42], "O90": [3.02, 10.16, 12.54], "O91": [4.43, 5.47, 1.65], "O92": [7.6, 8.12, 4.58], "O93": [12.02, 11.83, 0.25], "O94": [8.65, 11.66, 9.81], "O95": [4.6, 6.82, 11.29], "O96": [10.21, 10.54, 4.2], "O97": [9.96, 2.22, 3.42], "O98": [6.44, 8.77, 0.72], "O99": [10.35, 7.37, 3.17], "O100": [0.09, 10.6, 7.09], "O101": [2.34, 2.74, 2.95], "O102": [8.15, 2.97, 0.99], "O103": [11.69, 1.76, 6.62], "O104": [8.92, 8.48, 7.31], "Cu105": [1.81, 8.53, 3.94]}}, "gap_in_hse06_ev": 4.67, "gap_in_r2scan_ev": 3.67, "levels": [{"charges": "+1/0", "above_valence_edge_in_hse06_ev": 1.46, "below_conduction_edge_in_hse06_ev": 3.21, "above_valence_edge_in_r2scan_ev": 0.05, "notes_on_hse06": ["Here a carrier lies mainly on the film's atoms beyond the defect's first neighbours at charge +1, in a trap that the film has anyway or that the defect made."]}, {"charges": "0/−1", "above_valence_edge_in_hse06_ev": 0.9, "below_conduction_edge_in_hse06_ev": 3.76, "above_valence_edge_in_r2scan_ev": 0.71}, {"charges": "−1/−2", "above_valence_edge_in_hse06_ev": 2.26, "below_conduction_edge_in_hse06_ev": 2.41, "above_valence_edge_in_r2scan_ev": 1.62}, {"charges": "+1/−1", "above_valence_edge_in_hse06_ev": 1.18, "below_conduction_edge_in_hse06_ev": 3.49, "above_valence_edge_in_r2scan_ev": 0.38, "notes_on_hse06": ["Here a carrier lies mainly on the film's atoms beyond the defect's first neighbours at charge +1, in a trap that the film has anyway or that the defect made."]}], "vertical_levels": [{"from_charge": "0", "to_charge": "−1", "above_valence_edge_in_hse06_ev": 2.83, "below_conduction_edge_in_hse06_ev": 1.83}, {"from_charge": "−1", "to_charge": "−2", "above_valence_edge_in_hse06_ev": 3.59, "below_conduction_edge_in_hse06_ev": 1.08}, {"from_charge": "−2", "to_charge": "−1", "above_valence_edge_in_hse06_ev": 0.47, "below_conduction_edge_in_hse06_ev": 4.2}], "u_by_charge_in_hse06_ev": {"−1": 1.35}, "states_in_hse06": [{"charge": "+1", "unpaired_electrons": 1, "carriers": "some trapped elsewhere in the film", "lowest_of_the_charges_tried_at_fermi_levels": "below 1.18 eV", "formation_energy_in_r2scan_ev": 7.74, "correction_included_in_hse06_ev": -0.01, "bonds_of_the_added_Cu": "O at 1.84, O at 1.90, O at 1.91 Å", "new_bonds_between_anions": ["O97–O102 at 1.46 Å"], "atoms_with_most_spin": [{"atom": "Cu105", "spin": 0.7}, {"atom": "O74", "spin": 0.13, "from_the_added_atom_angstrom": 1.9, "bonds": "Cu at 1.90, La at 2.30, La at 2.46, La at 2.53 Å"}, {"atom": "O48", "spin": 0.1, "from_the_added_atom_angstrom": 1.8, "bonds": "Cu at 1.84, La at 2.39, La at 2.45, La at 3.00 Å"}], "trapped_pairs": [{"what": "two holes, in a new bond", "mainly_on": [{"atom": "O97", "from_the_added_atom_angstrom": 7.0, "bonds": "O at 1.46, La at 2.45, La at 2.76, La at 2.83 Å"}, {"atom": "O102", "from_the_added_atom_angstrom": 7.5, "bonds": "O at 1.46, La at 2.49, La at 2.52, La at 2.53, La at 2.80 Å"}]}], "other_minima": [{"uncorrected_energy_over_this_in_hse06_ev": 0.58, "unpaired_electrons": 1, "carriers": "on or beside the defect"}, {"uncorrected_energy_over_this_in_hse06_ev": 0.75, "unpaired_electrons": 1, "carriers": "on or beside the defect"}, {"uncorrected_energy_over_this_in_hse06_ev": 0.86, "unpaired_electrons": 1}, {"uncorrected_energy_over_this_in_hse06_ev": 1.04, "unpaired_electrons": 1}, {"uncorrected_energy_over_this_in_hse06_ev": 1.2, "unpaired_electrons": 3, "carriers": "on or beside the defect"}, {"uncorrected_energy_over_this_in_hse06_ev": 1.34, "unpaired_electrons": 3, "carriers": "on or beside the defect"}, {"uncorrected_energy_over_this_in_hse06_ev": 1.48, "unpaired_electrons": 1, "carriers": "on or beside the defect"}], "unpaired_electrons_tried_in_either_method": [1, 3], "starts": {"HSE06": 9, "r²SCAN": 24}, "largest_force_ev_per_angstrom": 0.009, "relaxed_positions_of_atoms_that_moved_over_0.15_angstrom": {"La1": [7.78, 0.78, 2.42], "La3": [0.12, 2.47, 2.2], "La4": [4.11, 11.48, 10.75], "La7": [10.64, -0.05, 5.39], "La12": [1.75, 9.0, 7.42], "La18": [4.91, 8.33, 4.88], "La19": [2.71, 5.26, 3.41], "La20": [1.44, 2.2, 5.39], "La31": [4.0, 1.81, 2.14], "La35": [6.54, 4.46, 2.17], "O50": [6.08, 2.29, 3.27], "O51": [4.37, 8.61, 2.64], "O52": [0.04, 0.51, 3.52], "O53": [2.46, 3.81, 6.7], "O56": [3.82, 6.24, 5.06], "O57": [8.38, 0.59, 4.56], "O63": [5.36, 2.79, 0.47], "O64": [6.88, 4.54, 11.29], "O65": [5.94, 10.49, 9.98], "O66": [5.67, 10.53, 4.22], "O71": [0.11, 4.06, 4.6], "O73": [7.93, 6.16, 1.3], "O74": [1.58, 6.98, 2.39], "O75": [3.49, 9.72, 6.11], "O78": [0.72, 7.75, 5.45], "O82": [3.78, 12.24, 3.04], "O88": [1.96, 1.31, 0.98], "O89": [5.81, -0.26, 0.22], "O91": [4.32, 5.24, 1.77], "O93": [12.02, 11.68, 0.21], "O95": [4.58, 6.74, 11.51], "O96": [10.14, 10.42, 4.16], "O97": [9.38, 2.64, 2.37], "O98": [6.61, 8.92, 0.56], "O100": [0.02, 10.7, 6.97], "O101": [2.38, 2.94, 3.29], "O102": [8.4, 2.97, 1.33], "Cu105": [1.03, 8.29, 3.65]}}, {"charge": "0", "unpaired_electrons": 0, "carriers": "on or beside the defect", "formation_energy_in_r2scan_ev": 7.79, "bonds_of_the_added_Cu": "O at 1.78, O at 1.84, O at 1.86, O at 1.94 Å", "other_minima": [{"uncorrected_energy_over_this_in_hse06_ev": 0.12, "unpaired_electrons": 2, "carriers": "some trapped elsewhere in the film"}, {"uncorrected_energy_over_this_in_hse06_ev": 0.18, "unpaired_electrons": 2}, {"uncorrected_energy_over_this_in_hse06_ev": 0.5, "unpaired_electrons": 0}, {"uncorrected_energy_over_this_in_hse06_ev": 0.53, "unpaired_electrons": 0, "carriers": "some trapped elsewhere in the film"}, {"uncorrected_energy_over_this_in_hse06_ev": 0.75, "unpaired_electrons": 0}, {"uncorrected_energy_over_this_in_hse06_ev": 2.96, "unpaired_electrons": 2, "carriers": "some trapped elsewhere in the film"}], "unpaired_electrons_tried_in_either_method": [0, 2], "starts": {"HSE06": 8, "r²SCAN": 26}, "largest_force_ev_per_angstrom": 0.011, "relaxed_positions_of_atoms_that_moved_over_0.15_angstrom": {"La2": [10.92, 8.61, 4.9], "La3": [0.19, 2.1, 2.23], "La4": [3.81, 11.54, 11.08], "La6": [6.65, 1.61, 11.67], "La8": [6.81, 7.13, 11.64], "La9": [8.03, 7.9, 2.32], "La17": [10.09, 10.49, 1.74], "La21": [10.12, 0.65, 11.02], "La24": [10.16, 4.52, 3.71], "La26": [7.44, 0.37, 7.96], "La28": [7.59, 10.57, 11.45], "La30": [5.99, 9.24, 8.34], "La31": [4.01, 1.55, 1.97], "La33": [3.45, 7.76, 0.94], "La34": [1.81, 11.04, 2.51], "La36": [7.99, 6.31, 6.09], "La38": [4.49, 11.77, 5.73], "La40": [11.68, 6.95, 1.02], "O42": [8.83, 9.06, 0.31], "O44": [11.83, 8.47, 9.32], "O46": [5.88, 7.32, 6.97], "O47": [6.54, 10.95, 6.99], "O48": [0.91, 9.36, 3.86], "O49": [10.41, 6.18, 5.29], "O51": [3.37, 8.85, 3.22], "O52": [0.5, 0.39, 3.79], "O55": [11.56, 11.52, 9.92], "O56": [3.24, 6.7, 5.0], "O60": [2.72, 0.95, 9.91], "O62": [7.74, 8.39, 9.85], "O63": [5.11, 2.89, 0.28], "O64": [6.82, 4.89, 11.06], "O65": [5.59, 10.47, 10.24], "O68": [8.41, 2.43, 7.2], "O69": [7.74, 10.92, 2.5], "O71": [0.36, 3.97, 4.63], "O73": [8.12, 5.95, 1.12], "O74": [1.64, 6.56, 2.2], "O75": [3.96, 9.6, 6.68], "O78": [0.96, 7.69, 5.74], "O83": [8.74, 5.35, 8.18], "O85": [2.63, 0.57, 6.9], "O88": [2.01, 1.05, 0.8], "O89": [5.6, -0.11, 0.43], "O90": [3.07, 10.16, 12.86], "O91": [4.44, 5.49, 1.81], "O93": [12.11, 10.88, 0.78], "O95": [4.56, 6.9, 11.41], "O96": [10.19, 10.76, 4.07], "O97": [10.04, 2.06, 3.32], "O98": [5.96, 8.49, 1.26], "O99": [10.36, 8.16, 2.62], "O100": [0.22, 10.53, 7.19], "O101": [2.44, 2.78, 3.12], "O102": [8.02, 2.87, 0.9], "O104": [9.49, 8.39, 7.09], "Cu105": [2.09, 8.13, 4.36]}}, {"charge": "−1", "unpaired_electrons": 1, "carriers": "on or beside the defect", "lowest_of_the_charges_tried_at_fermi_levels": "above 1.18 eV and below 2.26 eV", "formation_energy_in_r2scan_ev": 8.51, "correction_included_in_hse06_ev": 0.2, "bonds_of_the_added_Cu": "O at 1.84, O at 1.89, O at 1.91 Å", "atoms_with_most_spin": [{"atom": "Cu105", "spin": 0.69}, {"atom": "O74", "spin": 0.13, "from_the_added_atom_angstrom": 1.9, "bonds": "Cu at 1.89, La at 2.30, La at 2.47, La at 2.53 Å"}, {"atom": "O48", "spin": 0.12, "from_the_added_atom_angstrom": 1.8, "bonds": "Cu at 1.84, La at 2.41, La at 2.48, La at 2.98 Å"}], "other_minima": [{"uncorrected_energy_over_this_in_hse06_ev": 0.14, "unpaired_electrons": 1}, {"uncorrected_energy_over_this_in_hse06_ev": 0.57, "unpaired_electrons": 1}], "unpaired_electrons_tried_in_either_method": [1], "starts": {"HSE06": 4, "r²SCAN": 22}, "largest_force_ev_per_angstrom": 0.022, "relaxed_positions_of_atoms_that_moved_over_0.15_angstrom": {"La1": [8.21, 1.15, 2.45], "La3": [0.1, 2.36, 2.31], "La4": [4.05, 11.4, 10.77], "La12": [1.78, 9.02, 7.46], "La18": [4.91, 8.32, 4.86], "La19": [2.72, 5.21, 3.38], "La20": [1.53, 2.18, 5.41], "La30": [6.69, 9.13, 8.25], "La31": [4.04, 1.72, 2.11], "La33": [3.33, 7.83, 0.81], "La34": [1.79, 11.51, 2.03], "O47": [6.45, 10.98, 6.91], "O51": [4.34, 8.68, 2.64], "O53": [2.54, 3.77, 6.77], "O56": [3.74, 6.25, 5.07], "O60": [2.75, 0.88, 9.9], "O63": [5.09, 2.74, 0.3], "O65": [5.85, 10.34, 10.02], "O73": [7.94, 6.14, 1.12], "O74": [1.56, 6.91, 2.37], "O75": [3.57, 9.72, 6.16], "O78": [0.73, 7.78, 5.46], "O88": [1.99, 1.18, 1.01], "O89": [5.74, -0.33, 0.15], "O91": [4.31, 5.32, 1.69], "O93": [11.98, 11.66, 0.27], "O95": [4.49, 6.81, 11.44], "O98": [6.59, 8.9, 0.55], "O101": [2.5, 2.89, 3.32], "Cu105": [1.05, 8.22, 3.63]}}, {"charge": "−2", "unpaired_electrons": 0, "carriers": "on or beside the defect", "lowest_of_the_charges_tried_at_fermi_levels": "above 2.26 eV", "formation_energy_in_r2scan_ev": 10.13, "correction_included_in_hse06_ev": 0.52, "bonds_of_the_added_Cu": "O at 1.84, O at 1.89 Å", "other_minima": [{"uncorrected_energy_over_this_in_hse06_ev": 0.1, "unpaired_electrons": 0}], "unpaired_electrons_tried_in_either_method": [0, 2], "starts": {"HSE06": 3, "r²SCAN": 19}, "largest_force_ev_per_angstrom": 0.014, "relaxed_positions_of_atoms_that_moved_over_0.15_angstrom": {"La3": [0.06, 2.33, 2.31], "La4": [4.07, 11.44, 10.76], "La6": [6.69, 1.54, 11.67], "La8": [6.71, 6.96, 11.58], "La12": [1.78, 9.04, 7.46], "La16": [4.23, 4.44, 11.55], "La18": [4.89, 8.32, 4.86], "La19": [2.65, 5.17, 3.4], "La20": [1.48, 2.2, 5.44], "La30": [6.68, 9.14, 8.25], "La31": [4.01, 1.9, 2.1], "La33": [3.17, 7.97, 0.84], "La34": [1.83, 11.57, 2.04], "La35": [6.65, 4.45, 2.14], "O43": [1.08, 7.7, 11.84], "O47": [6.42, 10.99, 6.9], "O48": [0.68, 9.45, 2.27], "O51": [4.44, 8.6, 2.62], "O53": [2.53, 3.77, 6.79], "O56": [3.74, 6.25, 5.07], "O63": [4.78, 2.38, -0.05], "O64": [6.65, 4.59, 11.23], "O65": [5.81, 10.28, 10.01], "O71": [0.33, 4.23, 4.65], "O73": [7.9, 6.18, 1.13], "O74": [1.7, 6.56, 1.97], "O75": [3.56, 9.74, 6.16], "O78": [0.71, 7.79, 5.57], "O82": [3.9, 12.25, 3.03], "O84": [1.94, 4.27, 11.14], "O88": [1.94, 1.22, 1.05], "O89": [5.86, -0.43, 0.1], "O90": [2.95, 10.29, 12.52], "O91": [4.36, 4.56, 1.89], "O95": [4.43, 6.74, 11.71], "O98": [6.66, 8.92, 0.55], "O101": [2.34, 2.84, 3.35], "O102": [8.0, 2.94, 0.97], "Cu105": [0.96, 8.61, 3.88]}}]}